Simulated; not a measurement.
{"formula": "TaRh4Zn3", "space_group": "P4/mmm", "property": "relaxed structure and formation energy", "method": {"name": "r²SCAN", "program": "dft", "known_error": "On alloys and other crystals with few anions or none in our tests, it missed measured formation enthalpies by 0.05 eV per atom and volumes by 1.5% on average. Its competing phases and elements may have used one too. Put on one zero, their energies agreed within 0.13 meV per atom in nine of ten, but about one magnetic run in fifty ended in another state."}, "notes": ["A learned potential took the relaxation's first steps, and DFT finished it. No distortion of lower symmetry was looked for, except any that an order of spins or orbitals brings, so the crystal may be unstable against one.", "The values with spin–orbit coupling rest on a further run, with no atom moved. All the others leave it out.", "The hull is built from a list of measured and predicted phases of these elements, in the same method. Most of those were relaxed by a learned potential and then loosely by DFT, which in a few left the potential's cell as it was.", "In our tests the cohesive energies of 22 transition metals missed by 0.4 eV per atom on average, and a compound carries its elements' errors in proportion.", "The states at the Fermi level are averaged over about 0.1 eV.", "A label such as Zn1 counts that element's sites, in the structure's order.", "The formation energy is relative to bcc Ta, fcc Rh and hcp Zn.", "Our list of phases has no other structure of this formula, so none was compared."], "structure": {"cell": {"a": 4.27, "c": 6.087}, "sites": [["Ta", "1a", 0, 0, 0], ["Rh", "4i", 0, 0.5, 0.2531], ["Zn", "1b", 0, 0, 0.5], ["Zn", "1c", 0.5, 0.5, 0], ["Zn", "1d", 0.5, 0.5, 0.5]], "relaxed_in": "r²SCAN", "before_relaxation": {"source": "a calculated one from the Alexandria database", "space_group": "P4/mmm", "cell": {"a": 4.324, "c": 6.132}, "sites": [["Ta", "1a", 0, 0, 0], ["Rh", "4i", 0, 0.5, 0.2522], ["Zn", "1b", 0, 0, 0.5], ["Zn", "1c", 0.5, 0.5, 0], ["Zn", "1d", 0.5, 0.5, 0.5]]}}, "values": {"formation_energy_eV_per_atom": -0.637, "energy_above_hull_meV_per_atom": 0, "cohesive_energy_eV_per_atom": 4.9, "band_gap_eV": 0.0, "states_at_fermi_level_per_eV_per_atom": 0.2, "unenhanced_sommerfeld_coefficient_mJ_per_K2_per_mol_of_atoms": 0.47, "density_g_per_cm3": 11.8, "volume_Å3_per_atom": 13.87, "magnetic_order": "none", "formation_energy_with_spin_orbit_eV_per_atom": -0.637, "band_gap_with_spin_orbit_eV": 0.0, "states_at_fermi_level_with_spin_orbit_per_eV_per_atom": 0.2, "dimensions_of_bonding": 3, "is_polar": false, "nearest_neighbours_Å": {"Rh–Zn": 2.61, "Ta–Rh": 2.63}, "neighbours": {"Ta": "8 Rh at 2.63 Å and 6 Zn (4 at 3.02 and 2 at 3.04 Å)", "Rh": "6 Zn (4 at 2.61 and 2 at 2.63 Å), 2 Ta at 2.63 Å and 6 Rh (1 at 3.01, 4 at 3.02 and 1 at 3.08 Å)", "Zn1": "8 Rh at 2.61 Å, 4 Zn at 3.02 Å and 2 Ta at 3.04 Å", "Zn2": "8 Rh at 2.63 Å, 4 Ta at 3.02 Å and 2 Zn at 3.04 Å", "Zn3": "8 Rh at 2.61 Å and 6 Zn (4 at 3.02 and 2 at 3.04 Å)"}, "lowest_mixture_of_other_formulas": [{"formula": "TaRh3Zn2", "space_group": "Cmmm", "share_of_atoms": 0.5, "formation_energy_eV_per_atom": -0.635, "structure_is_from": "Alexandria"}, {"formula": "TaRh6Zn5", "space_group": "Cmmm", "share_of_atoms": 0.5, "formation_energy_eV_per_atom": -0.58, "structure_is_from": "Alexandria"}], "energy_above_that_mixture_meV_per_atom": -29}, "notes_on_the_results": {"notes": ["The relaxed crystal is itself among the listed phases, one from Alexandria.", "No lower state came from starting with parallel spins."]}, "run_times": {"relaxation_and_ground_state": ["The learned potential PET-MAD, first guess at the structure, which DFT may not use (8 atoms): 11 s on 4 vCPUs (AMD EPYC).", "r²SCAN single point, 5 runs (8 atoms): from 6 s (256 k-points, light settings) to 12 s (768 k-points) on 4 vCPUs (AMD EPYC), summing to 49 s.", "r²SCAN relaxation (8 atoms, 360 k-points, 6 steps): 14 s on 4 vCPUs (AMD EPYC).", "r²SCAN single point with band energies (8 atoms, 392 k-points, bands at 193 k-points): 15 s on 4 vCPUs (AMD EPYC).", "r²SCAN single point with density of states (8 atoms, 245 k-points, 1,960-point k-mesh for the density of states): 11 s on 4 vCPUs (AMD EPYC).", "r²SCAN+SOC single point with density of states (8 atoms, 245 k-points, 1,960-point k-mesh for the density of states): 21 s on 16 vCPUs (AMD EPYC).", "Together these used 12 vCPU-minutes."]}}